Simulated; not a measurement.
{"formula": "MgCd4Se5", "space_group": "I-4", "property": "point defect", "of": {"defect": "Li on Mg's site"}, "method": {"name": "DD-RSH-CAM supercell at one k-point, with the atoms held where r²SCAN+rVV10 left them after a search in PBEsol, and corrected for its size", "program": "VASP 6.6.1, with our DFT code for the band gap and the permittivities, and pydefect 0.10.1 for the correction", "known_error": "Four deep acceptors' levels were 0.4 to 1.2 eV deeper than measured."}, "notes": ["Charges from +1 to −1 were calculated, in a supercell of 50 atoms whose images lie 9.6 Å apart. There, at one mean-value k-point, away from Γ, VASP relaxed ten defect structures with PBEsol, and then, with r²SCAN+rVV10, the best at each charge that the defect held. A relaxation stops, often at its first step in the second functional, once it is predicted to gain under 4 meV more in the first or 8 meV in the second, and that gain is counted. One that runs out of steps may have up to 50 meV left. The size correction (after Kumagai and Oba) uses a static permittivity of 9.0.", "VASP then ran DD-RSH-CAM on four of the defect's structures and on the perfect cell, with the atoms held. Those are the states that were stable in r²SCAN or might become so, and the hybrid hasn't tested any other charge. The valence-band top is the perfect cell's highest level, moved by r²SCAN's step from its k-point to the true top, and the gap of 2.5 eV is DD-RSH-CAM's by our DFT code. DD-RSH-CAM's share of exact exchange falls from 100% at short range to 17% at long range, which is the inverse of the crystal's electronic permittivity, and is half way between at 0.4 Å.", "This Li has no valence electron left to give once the defect's charge is −1, so at +1 the further holes are on the host's atoms. Only the nearest neighbours are listed, so longer bonds may be left out.", "The remaining notes are on the crystal's structure and ground state.", "The gap in r²SCAN+rVV10 is typically 20 to 30% too narrow, by our tests."], "caution": "Some of these results are doubtful; see the notes after them.", "values": {"host_band_gap_eV": 2.51, "stable_charges": [1, -1], "transition_levels": [{"charges": "+1/-1", "above_valence_band_eV": 0.65, "below_conduction_band_eV": 1.86}]}, "structure": {"cell": {"a": 9.589, "c": 6.065}, "sites": [["Mg", "2a", 0, 0, 0], ["Cd", "8g", 0.1003, 0.2984, 0.5008], ["Se", "2c", 0, 0.5, 0.25], ["Se", "8g", 0.0973, 0.8044, 0.757]], "relaxed_in": "r²SCAN+rVV10", "starting_structure": "a calculated one, made by putting other elements into a structure from the Materials Project or the Crystallography Open Database and relaxing it with the learned potential PET-OMat"}, "ground_state": {"method": "r²SCAN+rVV10", "program": "our DFT code", "energy_above_hull_meV_per_atom": 6, "magnetic_order": "none"}, "notes_on_the_results": {"notes": ["As the Fermi level rises through the gap, the defect's charge goes from +1 to −1. (+1/−1) lies 0.65 eV above the valence-band top and 1.86 eV below the conduction-band bottom. It takes more than one electron at once (negative U), and there the charge 0 lies 0.28 eV higher.", "Counting from the valence-band top, the study from r²SCAN+rVV10's energies, in HSE06's gap of 1.9 eV, has (+1/0) unsettled at 0.02 eV; (0/−1) at 0.29 eV. That puts (0/−1) 1.65 eV below HSE06's conduction-band bottom. That study's energy at a charge of 0 isn't plain r²SCAN's, whose self-interaction tends to spread a carrier. The trapped hole's energy is taken from its orbital, as calculated in the same structure without that carrier.", "At a charge of −1, it has 4 Se at 2.50 Å, where Mg had 4 Se at 2.56 Å. At a charge of +1, it has 4 Se at 2.39 to 2.55 Å, where Mg had 4 Se at 2.56 Å, and lies 0.5 Å off the site, and 2 Se atoms have moved 0.9 Å off their sites, and two Se have formed a bond of 2.43 Å."]}, "run_times": {"this_property": ["Our DFT code, r²SCAN DFPT permittivity and Born charges with their ground state (10 atoms, 96 k-points, 8×8×8 k-mesh for the density and further k-points of its own for the field's response): 1.8 min on 16 vCPUs (AMD EPYC).", "Our DFT code, RPA@r²SCAN dielectric matrix at one q-point with its ground state (10 atoms, 3 k-points, 1,163 empty bands, 150 eV screening cutoff): 73 s on 16 vCPUs (AMD EPYC).", "Our DFT code, DD-RSH-CAM single point (10 atoms, 81 k-points): 98 s on 16 vCPUs (Intel Xeon 6975P-C).", "Our DFT code, r²SCAN single point, 2 runs (10 atoms): 7 s (32 k-points) and 14 s (160 k-points) on 4 vCPUs (AMD EPYC).", "Our DFT code, r²SCAN single point with band energies, 2 runs (10 atoms, 32 k-points): 7 s (bands at 3 k-points) and 23 s (bands at 45 k-points) on 4 vCPUs (AMD EPYC).", "Our DFT code, HSE06 single point (10 atoms, 45 k-points): 44 s on 16 vCPUs (Intel Xeon).", "Our DFT code, r²SCAN single point with band energies (10 atoms, 81 k-points, bands at 4 k-points): 11 s on 4 vCPUs (AMD EPYC).", "Our DFT code, r²SCAN DFPT Γ-point phonons, permittivity and Born charges with their ground state (10 atoms, 48 k-points, 192-point k-mesh for the density and further k-points of its own for the field's response): 6.6 min on 4 vCPUs (Intel Xeon Platinum 8488C).", "pydefect, finite-size charge corrections, 14 runs: 2 to 3 s each on 4 vCPUs, summing to 34 s.", "Its runs, timed or not, include those on the perfect crystal, and the semilocal search for the defect's structures."]}}